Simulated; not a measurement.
{"material": "HfO2 with Si on 6.25% of the cation sites, as a (111) film at 0% biaxial strain", "wanted": "its permittivity, stiffness and piezoelectric constants", "series": ["Fluorite oxides with 2 Si on cation sites, in a cell of 32 formula units, as a (111) film at 0% strain: the host changes", "HfO2 with 2 X on cation sites, in a cell of 32 formula units, as a (111) film at 0% strain: the element X changes", "HfO2 with n Si on cation sites, in a cell of 32 formula units, as a (111) film at 0% strain: the number n changes", "HfO2 with 2 Si on cation sites, in a cell of 32 formula units, as a (111) film: the strain changes"], "method": "Plane-wave PAW DFT in our DFT code, at 0 K, in a neutral periodic cell of 32 formula units, Hf30Si2O64, with a smooth cutoff centred at 570 eV (510 in HSE06). Structures were searched with the learned potential PET-MAD, and relaxed on the forces of r²SCAN+rVV10. The cations are in one fixed quasi-random arrangement. The search for the tetragonal phase leans against forms in which Hf and Zr lose their eighth bond, so such a form can lie lower. The film is a bulk cell with no surfaces, whose plane is held at this strain from the same composition's stress-free polar phase (positive is tensile). It can stretch and shear out of that plane. The other phases are clamped to that plane, each in the lowest of the orientations that fit it best. One that wasn't found may last in an orientation that fits less well. Values in r²SCAN, PBEsol and LDA are each relaxed again in that functional, on its own lattice. Gaps are between the last filled and the first empty level on four k-points that include Γ, after a search for lower electronic states, and HSE06's are on the r²SCAN+rVV10 structures. Optical permittivities and Born charges are by perturbation theory, on k-points that our DFT code refines. The ions' harmonic response, the stiffness and the Berry phases are by finite differences on the k-point (¼, ¼, ¼).", "definitions": "Permittivities are relative and at fixed strain, stiffnesses are at fixed field, and piezoelectric constants are the proper ones. All are those of one domain, with no part from moving walls, hopping defects or a change of phase. Axes 1, 2 and 3 are x, y and z, which lie along or near each cell's a, b and c. In the polar phase a is the long axis, and c points along the polarisation as counted from the fluorite structure. The tetragonal phase has a cell like the fluorite's, and its fourfold axis is that of its largest shift, which is usually a. d33f is along the normal of the film, with the plane across it clamped. A mean is a third of the trace. Stiffnesses are the slopes of the stress in the strained state, and C13 is that of σ3. The effective polar frequency is that at which one vibration with all the Born charges' strength would give the ions' part of the permittivity. The shifts are means along axis 3, for a field or a strain along it, and linearity is tested only there. Coordinations are Hoppe's effective ones.", "known_errors": ["Mean errors of r²SCAN+rVV10 against measurements at room temperature, with marks that were set beforehand: monoclinic and polar fluorites' static permittivity, 17% on 4 values (mark 25%); bulk yttria-stabilised zirconia's static permittivity, 21% on 4 values (mark 20%) and 44% on 1 change with doping, which misses; doped tetragonal and cubic films' static permittivity, 41% on 6 values (mark 25%), which misses; yttria-stabilised zirconia's optical permittivity, 9% on 1 value (mark 10%).", "For HfO2 and its alloys alone, the sizes were off by these amounts: static permittivity −31 to +145% (8 values).", "For ZrO2 and its alloys alone, the sizes were off by these amounts: static permittivity −11 to +27% (6 values); optical permittivity +9% (1 value).", "Laboratories differ by up to about half on these permittivities. Stiffnesses, piezoelectric constants, strained films and uncompensated vacancies weren't checked against measurements.", "Against denser k-meshes, in one or two doped cells, the semilocal permittivities, stiffnesses and e33 moved by 0.2% at most, and the shears' e by under 2%, but the one k-point splits tetragonal HfO2's two equal principal values by up to 6%.", "In 16 polar cells VASP, along our DFT code's patterns of shifts, differed on average by 2.9% in the ions' part of ε33, 3.7% in e33 and 0.6% in C33.", "In 3 doped hafnias, the standard deviation between two or three quasi-random arrangements was 0 to 2% in the monoclinic phase's mean static permittivity, 1 to 5% in the polar one's, 18 to 39% in the tetragonal one's and 7 to 43% in e33.", "In 5 doped zirconias, the standard deviation between two or three quasi-random arrangements was 0 to 1% in the monoclinic phase's mean static permittivity, 1 to 10% in the polar one's, 2 to 7% in the tetragonal one's and 3 to 32% in e33."], "doubts": ["Some of these results are doubtful; see the notes after them."], "phases": {"polar orthorhombic (Pca2₁)": {"mean_static_permittivity": {"r²SCAN+rVV10": 23.3, "r²SCAN": 24.3, "PBEsol": 24.8, "LDA": 23.5}, "static_permittivity_normal_to_the_film": {"r²SCAN+rVV10": 23.7, "r²SCAN": 24.4, "PBEsol": 25.6, "LDA": 24.7}, "static_permittivity_11_22_33": {"r²SCAN+rVV10": [18.5, 25.6, 25.8], "r²SCAN": [18.8, 26.7, 27.3], "PBEsol": [19.7, 27.9, 26.8], "LDA": [19.0, 26.3, 25.1]}, "mean_optical_permittivity": {"r²SCAN+rVV10": 4.64, "r²SCAN": 4.61, "PBEsol": 5.04, "LDA": 5.06}, "e33_C_per_m2": {"r²SCAN+rVV10": -2.02, "r²SCAN": -2.17, "PBEsol": -1.92, "LDA": -1.89}, "e31_C_per_m2": {"r²SCAN+rVV10": -2.56, "r²SCAN": -3.07, "PBEsol": -2.49, "LDA": -2.05}, "e32_C_per_m2": {"r²SCAN+rVV10": -1.62, "r²SCAN": -1.62, "PBEsol": -1.59, "LDA": -1.61}, "e15_C_per_m2": {"r²SCAN+rVV10": -0.62, "r²SCAN": -0.74, "PBEsol": -0.61, "LDA": -0.46}, "e24_C_per_m2": {"r²SCAN+rVV10": 0.7, "r²SCAN": 0.59, "PBEsol": 0.83, "LDA": 0.95}, "d33f_pm_per_V": {"r²SCAN+rVV10": -2.74, "r²SCAN": -4.54, "PBEsol": -1.77, "LDA": -0.96}, "C11_C22_C33_GPa": {"r²SCAN+rVV10": [302, 393, 387], "r²SCAN": [252, 390, 374], "PBEsol": [292, 371, 370], "LDA": [348, 392, 394]}, "C23_C13_C12_GPa": {"r²SCAN+rVV10": [138, 84, 126], "r²SCAN": [135, 59, 112], "PBEsol": [132, 86, 121], "LDA": [144, 113, 142]}, "C44_C55_C66_GPa": {"r²SCAN+rVV10": [90, 51, 107], "r²SCAN": [88, 34, 100], "PBEsol": [83, 49, 99], "LDA": [88, 66, 111]}, "gap_eV": {"r²SCAN+rVV10": 4.93, "r²SCAN": 4.96, "PBEsol": 4.35, "LDA": 4.31, "HSE06": 6.1}, "lattice_constants_A": {"r²SCAN+rVV10": [5.282, 4.98, 5.008], "r²SCAN": [5.309, 4.991, 5.025], "PBEsol": [5.278, 4.978, 5.006], "LDA": [5.22, 4.937, 4.961]}, "what_explains_them_in_r²SCAN+rVV10": {"angles_deg": [90.2, 90.0, 89.9], "volume_per_cation_site_A3": 32.94, "density_g_per_cm3": 10.139, "by_element": {"Si": {"coordination": 5.3, "bond_A": 1.799, "bader_charge_e": 3.3, "mean_born_charge_e": 4.36, "shift_against_O_pm_per_MV_per_cm": 0.41, "shift_against_O_pm_per_percent_of_strain": 0.24}, "Hf": {"coordination": 6.4, "bond_A": 2.114, "bader_charge_e": 2.73, "mean_born_charge_e": 5.18, "shift_against_O_pm_per_MV_per_cm": 0.91, "shift_against_O_pm_per_percent_of_strain": -1.39}, "O": {"coordination": 3.1, "bond_A": 2.079, "bader_charge_e": -1.38, "mean_born_charge_e": -2.56}}, "mean_stress_in_the_plane_GPa": -0.4, "anions'_mean_polar_shift_A": 0.221, "effective_polar_frequency_per_cm": 293, "ions'_part_of_the_permittivity_33": {"linear": 21.2, "between fields of ±1 MV/cm": 21.2}, "with_the_ions_clamped": {"e33_C_per_m2": 0.52, "C33_GPa": 468}, "ions'_part_of_e33_C_per_m2": {"linear": -2.54, "between strains of ±0.5%": -2.55}}}, "tetragonal (P4₂/nmc)": {"orientation": "It has its fourfold axis at about 55° to the film's normal.", "mean_static_permittivity": {"r²SCAN+rVV10": 104.6, "r²SCAN": 44.5, "PBEsol": 56.2, "LDA": 46.0}, "static_permittivity_normal_to_the_film": {"r²SCAN+rVV10": 100.6, "r²SCAN": 40.9, "PBEsol": 56.4, "LDA": 49.2}, "static_permittivity's_principal_values": {"r²SCAN+rVV10": [19.3, 38.5, 256.1], "r²SCAN": [19.0, 40.7, 73.9], "PBEsol": [20.4, 42.0, 106.2], "LDA": [19.9, 41.8, 76.1]}, "mean_optical_permittivity": {"r²SCAN+rVV10": 4.63, "r²SCAN": 4.6, "PBEsol": 5.02, "LDA": 5.05}, "gap_eV": {"r²SCAN+rVV10": 5.1, "r²SCAN": 5.11, "PBEsol": 4.53, "LDA": 4.53, "HSE06": 6.28}, "lattice_constants_A": {"r²SCAN+rVV10": [5.07, 5.049, 5.209], "r²SCAN": [5.083, 5.062, 5.233], "PBEsol": [5.068, 5.049, 5.206], "LDA": [5.024, 5.007, 5.146]}, "share_of_Hf_and_Zr_with_eight_bonds_of_those_that_vacancies_allow": {"r²SCAN+rVV10": 0.53, "r²SCAN": 0.43, "PBEsol": 0.5, "LDA": 0.53}, "what_explains_them_in_r²SCAN+rVV10": {"angles_deg": [87.2, 90.1, 91.6], "volume_per_cation_site_A3": 33.28, "density_g_per_cm3": 10.034, "by_element": {"Si": {"coordination": 4.0, "bond_A": 1.671, "bader_charge_e": 3.31, "mean_born_charge_e": 3.9, "shift_against_O_pm_per_MV_per_cm": 1.15}, "Hf": {"coordination": 6.4, "bond_A": 2.126, "bader_charge_e": 2.74, "mean_born_charge_e": 5.19, "shift_against_O_pm_per_MV_per_cm": 0.85}, "O": {"coordination": 3.0, "bond_A": 2.069, "bader_charge_e": -1.39, "mean_born_charge_e": -2.55}}, "mean_stress_in_the_plane_GPa": 3.2, "anions'_mean_tetragonal_shift_along_a_b_c_A": [0.0, 0.05, 0.34], "effective_polar_frequency_per_cm": 125, "ions'_part_of_the_permittivity_33": {"linear": 30.6, "between fields of ±1 MV/cm": 21.8}}}, "monoclinic (P2₁/c)": {"orientation": "It has its long axis (when stress-free) at about 55° to the film's normal, its twofold axis at about 55° to the film's normal and the normal within its acute angle.", "mean_static_permittivity": {"r²SCAN+rVV10": 24.3, "r²SCAN": 25.3, "PBEsol": 24.8, "LDA": 23.2}, "static_permittivity_normal_to_the_film": {"r²SCAN+rVV10": 19.9, "r²SCAN": 20.0, "PBEsol": 20.8, "LDA": 19.9}, "static_permittivity's_principal_values": {"r²SCAN+rVV10": [15.7, 23.0, 34.4], "r²SCAN": [16.4, 23.9, 35.7], "PBEsol": [16.5, 23.6, 34.2], "LDA": [15.7, 22.3, 31.4]}, "mean_optical_permittivity": {"r²SCAN+rVV10": 4.49, "r²SCAN": 4.46, "PBEsol": 4.86, "LDA": 4.89}, "gap_eV": {"r²SCAN+rVV10": 4.97, "r²SCAN": 4.95, "PBEsol": 4.35, "LDA": 4.36, "HSE06": 6.14}, "lattice_constants_A": {"r²SCAN+rVV10": [5.015, 5.151, 5.388], "r²SCAN": [5.028, 5.166, 5.409], "PBEsol": [5.017, 5.152, 5.387], "LDA": [4.975, 5.108, 5.332]}, "what_explains_them_in_r²SCAN+rVV10": {"angles_deg": [84.3, 88.7, 91.1], "volume_per_cation_site_A3": 34.61, "density_g_per_cm3": 9.649, "by_element": {"Si": {"coordination": 4.8, "bond_A": 1.746, "bader_charge_e": 3.3, "mean_born_charge_e": 4.13, "shift_against_O_pm_per_MV_per_cm": 0.36}, "Hf": {"coordination": 6.1, "bond_A": 2.108, "bader_charge_e": 2.73, "mean_born_charge_e": 5.18, "shift_against_O_pm_per_MV_per_cm": 0.55}, "O": {"coordination": 2.9, "bond_A": 2.068, "bader_charge_e": -1.38, "mean_born_charge_e": -2.56}}, "mean_stress_in_the_plane_GPa": 3.7, "effective_polar_frequency_per_cm": 279, "ions'_part_of_the_permittivity_33": {"linear": 13.4, "between fields of ±1 MV/cm": 13.4}}}}, "r²SCAN+rVV10_structure_of_the_polar_phase": {"cell_A": [[10.565, -0.016, -0.017], [0.025, 9.959, -0.017], [0.025, -0.016, 10.016]], "fractional_positions": {"Si": "0.9708 0.0133 0.9976; 0.7845 0.5021 0.7333", "Hf": "0.9826 0.9903 0.5003; 0.0099 0.7684 0.7638; 0.0207 0.7634 0.2454; 0.9743 0.4922 0.9933; 0.9914 0.4986 0.5009; 0.0121 0.2478 0.7424; 0.0159 0.2548 0.2496; 0.7629 0.9880 0.7554; 0.7722 0.9968 0.2391; 0.7264 0.7351 0.9821; 0.7370 0.7590 0.4978; 0.7708 0.4900 0.2572; 0.7278 0.2640 0.9986; 0.7408 0.2658 0.5127; 0.4916 0.9908 0.9985; 0.4895 0.9907 0.5019; 0.5098 0.7461 0.7438; 0.5224 0.7558 0.2499; 0.4730 0.4850 0.0070; 0.4819 0.4960 0.5002; 0.5140 0.2579 0.7506; 0.5234 0.2588 0.2594; 0.2676 0.9939 0.7545; 0.2758 0.9913 0.2525; 0.2337 0.7561 0.0025; 0.2312 0.7618 0.5054; 0.2575 0.4934 0.7519; 0.2622 0.4876 0.2528; 0.2282 0.2485 0.0007; 0.2380 0.2564 0.4992", "O": "0.8530 0.8517 0.8766; 0.8840 0.8571 0.6243; 0.8648 0.8566 0.3674; 0.9294 0.8974 0.1194; 0.9193 0.5927 0.8125; 0.8133 0.5902 0.5822; 0.9326 0.5954 0.3288; 0.8206 0.5990 0.0851; 0.8254 0.3871 0.8676; 0.8915 0.3736 0.6348; 0.8705 0.3553 0.3797; 0.8850 0.3534 0.1203; 0.9332 0.0898 0.8437; 0.8308 0.1058 0.5960; 0.9325 0.0944 0.3304; 0.8255 0.0936 0.0608; 0.6058 0.8747 0.8690; 0.6384 0.8964 0.6226; 0.6178 0.8960 0.3714; 0.6575 0.8781 0.1184; 0.6833 0.6229 0.8087; 0.5663 0.6644 0.5641; 0.6836 0.6548 0.3251; 0.5641 0.6516 0.0685; 0.5827 0.3651 0.8993; 0.6587 0.4014 0.6559; 0.6199 0.3950 0.3918; 0.6356 0.3949 0.1372; 0.6759 0.1469 0.8315; 0.5744 0.1642 0.5725; 0.6913 0.1608 0.3292; 0.5770 0.1466 0.0903; 0.3563 0.8565 0.8773; 0.3860 0.8574 0.6285; 0.3691 0.8531 0.3790; 0.4059 0.8612 0.1264; 0.4241 0.5900 0.8277; 0.3189 0.5962 0.5786; 0.4329 0.5879 0.3204; 0.3105 0.5892 0.0789; 0.3431 0.3595 0.8788; 0.3895 0.3607 0.6286; 0.3670 0.3573 0.3796; 0.3837 0.3470 0.1310; 0.4319 0.0926 0.8261; 0.3222 0.0916 0.5760; 0.4368 0.0936 0.3296; 0.3204 0.0864 0.0699; 0.0891 0.9060 0.9090; 0.1323 0.8964 0.6413; 0.1167 0.8961 0.3860; 0.1682 0.8637 0.1514; 0.1712 0.6615 0.8263; 0.0670 0.6632 0.5814; 0.1795 0.6522 0.3345; 0.0626 0.6528 0.0712; 0.0939 0.3863 0.8710; 0.1394 0.3912 0.6229; 0.1153 0.3909 0.3748; 0.1328 0.3841 0.1229; 0.1797 0.1594 0.8174; 0.0716 0.1572 0.5690; 0.1854 0.1595 0.3182; 0.0632 0.1330 0.0699"}}, "notes_on_the_results": {"doubts": ["In every method the tetragonal cell has distorted with the cell's own period, and only 43 to 53% of the Hf and Zr that could have eight bonds keep them. That can halve its permittivity.", "The tetragonal phase's ions don't respond linearly to fields of ±1 MV/cm in r²SCAN+rVV10, so its linear values may hold only for much smaller ones.", "The methods disagree widely on the tetragonal phase's mean static permittivity: from 44.5 to 104.6.", "In every method the monoclinic cell lies 26 to 32% of the way from the pure phase to the polar phase or the tetragonal phase, so its permittivity can be far from an undistorted one's."]}, "run_times": ["one phase's search with PET-MAD, and its r²SCAN+rVV10 relaxations in our DFT code, 3 runs (96 atoms): 246 to 544 s each on 4 vCPUs (AMD EPYC).", "one phase's search with PET-MAD, and its r²SCAN+rVV10 relaxations in our DFT code, 3 runs (96 atoms): 341 to 500 s each on 8 vCPUs (AMD EPYC).", "one phase's r²SCAN+rVV10 relaxations in our DFT code as a clamped film, with starts and steps from PET-MAD, 3 runs (96 atoms): 350 to 541 s each on 8 vCPUs (AMD EPYC).", "r²SCAN+rVV10 relaxations and responses to fields and strains, for 3 phases, in our DFT code (96 atoms): 3,271 s on 16 vCPUs (AMD EPYC).", "the phases relaxed again in r²SCAN, in our DFT code, with steps from PET-MAD (96 atoms): 413 s on 8 vCPUs (AMD EPYC).", "r²SCAN relaxations and responses to fields and strains, for 3 phases, in our DFT code (96 atoms): 3,317 s on 16 vCPUs (Intel Xeon).", "the phases relaxed again in PBEsol, in our DFT code, with steps from PET-MAD (96 atoms): 222 s on 8 vCPUs (AMD EPYC).", "PBEsol relaxations and responses to fields and strains, for 3 phases, in our DFT code (96 atoms): 1,292 s on 16 vCPUs (AMD EPYC).", "the phases relaxed again in LDA, in our DFT code, with steps from PET-MAD (96 atoms): 334 s on 8 vCPUs (AMD EPYC).", "LDA relaxations and responses to fields and strains, for 3 phases, in our DFT code (96 atoms): 1,616 s on 16 vCPUs (AMD EPYC).", "HSE06 single points in our DFT code, with a search for lower electronic states (96 atoms): 28 s on one H200."]}